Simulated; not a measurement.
{"formula": "La3NiFeS7", "space_group": "P6_3", "property": "relaxed structure and formation energy", "method": {"name": "r²SCAN", "program": "dft", "known_error": "On compounds other than oxides and halides in our tests, it missed measured formation enthalpies by 0.06 eV per atom and volumes by 1.6% on average. Its competing phases and elements may have used any of our builds. Put on one zero, their energies agreed within 0.13 meV per atom in nine of ten, but about one magnetic run in fifty ended in another state."}, "notes": ["A learned potential took the relaxation's first steps, and DFT finished it. No distortion of lower symmetry was looked for, except any that an order of spins or orbitals brings, so the crystal may be unstable against one.", "The hull is built from a list of measured and predicted phases of these elements, in the same method. Most of those were relaxed by a learned potential and then loosely by DFT, which in a few left the potential's cell as it was.", "In our tests the cohesive energies of 22 transition metals missed by 0.4 eV per atom on average, and a compound carries its elements' errors in proportion.", "A label such as S1 counts that element's sites, in the structure's order.", "Our list of phases has no other structure of this formula, so none was compared.", "r²SCAN can choose the wrong magnetic order, or give one to a crystal that really has none."], "caution": "Some of these results are doubtful; see the notes after them.", "values": {"formation_energy_eV_per_atom": -1.776, "energy_above_hull_meV_per_atom": 0, "cohesive_energy_eV_per_atom": 5.26, "band_gap_eV": 1.37, "gap_is_direct": false, "least_direct_gap_eV": 1.44, "density_g_per_cm3": 4.65, "volume_Å3_per_atom": 22.49, "magnetic_order": "antiferromagnetic", "kind_of_order_is_decided_in_this_method": true, "net_moment_μB_per_formula_unit": 0.0, "dimensions_of_bonding": 3, "is_polar": true, "nearest_neighbours_Å": {"Fe–S": 2.23, "Ni–S": 2.46, "La–S": 2.89}, "neighbours": {"La": "8 S (7 at 2.89 to 3.05 and 1 at 3.58 Å) and 1 Ni at 3.55 Å [1 more S at 4.19 Å]", "Ni": "6 S (3 at 2.46 and 3 at 2.53 Å) [NiS₆ octahedron, angles 86 to 93°]", "Fe": "4 S (1 at 2.23 and 3 at 2.25 Å) [FeS₄ tetrahedron]", "S1": "1 Fe at 2.23 Å and 3 La at 2.91 Å", "S2": "2 Ni at 2.46 and 2.53 Å (74° apart) and 4 La (3 at 2.90 to 3.02 and 1 at 3.58 Å)", "S3": "1 Fe at 2.25 Å and 3 La (1 at 2.89, 1 at 2.97 and 1 at 3.05 Å)"}, "shortest_distances_of_other_pairs_Å": {"Ni–Ni": 3.02, "La–Fe": 3.63}, "lowest_mixture_of_other_formulas": [{"formula": "La2S3", "space_group": "Pnma", "share_of_atoms": 0.625, "formation_energy_eV_per_atom": -2.517, "structure_is_from": "the Materials Project"}, {"formula": "Ni2FeS4", "space_group": "Fd-3m", "share_of_atoms": 0.194, "formation_energy_eV_per_atom": -0.521, "structure_is_from": "the Materials Project"}, {"formula": "Fe4S5", "space_group": "P4/n", "share_of_atoms": 0.125, "formation_energy_eV_per_atom": -0.563, "structure_is_from": "Alexandria"}, {"formula": "NiS", "space_group": "P6_3/mmc", "share_of_atoms": 0.056, "formation_energy_eV_per_atom": -0.486}], "energy_above_that_mixture_meV_per_atom": -5}, "structure": {"cell": {"a": 10.166, "c": 6.031}, "sites": [["La", "6c", 0.145, 0.3739, 0], ["Ni", "2a", 0, 0, 0.2918], ["Fe", "2b", "1/3", "2/3", 0.4176], ["S", "2b", "1/3", "2/3", 0.787], ["S", "6c", 0.0877, 0.2238, 0.5509], ["S", "6c", 0.0979, 0.5778, 0.2798]], "relaxed_in": "r²SCAN", "before_relaxation": {"source": "a calculated one from the Alexandria database", "space_group": "P6_3", "cell": {"a": 10.063, "c": 6.17}, "sites": [["La", "6c", 0.1492, 0.375, 0], ["Ni", "2a", 0, 0, 0.3145], ["Fe", "2b", "1/3", "2/3", 0.4192], ["S", "2b", "1/3", "2/3", 0.7829], ["S", "6c", 0.0888, 0.2208, 0.5728], ["S", "6c", 0.0958, 0.5749, 0.2801]]}}, "notes_on_the_results": {"notes": ["Through its 8 S, La shares faces with 2 La and 2 Ni, edges with 4 La and 1 Fe, and corners with 6 La, 2 Ni and 2 Fe. Through its 6 S, Ni shares faces with 6 La and 2 Ni, and corners with 6 La. Through its 4 S, Fe shares edges with 3 La, and corners with 6 La.", "The formation energy is relative to double hcp La, ferromagnetic fcc Ni, ferromagnetic bcc Fe and orthorhombic S₈.", "The relaxed crystal is itself among the listed phases, one from the Materials Project, and the Materials Project or the COD lists a sample in its space group.", "The band gap is indirect, from a point near k = (0.31, 0.31, 0) to a point near k = (0, 0, 0.43). The least direct gap lies at M. Here k is in the reciprocal axes of the conventional cell.", "Without a U, the gap in r²SCAN of a compound with moments on an open d shell can be several times too narrow."]}, "run_times": {"relaxation_and_ground_state": ["The learned potential PET-OMat, first guess at the structure, which DFT may not use (24 atoms): 11 s on 4 vCPUs (AMD EPYC).", "r²SCAN single point, 2 runs (24 atoms): 22 s (45 k-points, light settings) and 29 s (36 k-points, spin-polarised) on 4 vCPUs (AMD EPYC).", "r²SCAN single point, 16 runs (spin-polarised): from 12 s (24 atoms, 45 k-points, light settings) to 48 s (48 atoms, 40 k-points, light settings) on 16 vCPUs (AMD EPYC), summing to 6.9 min.", "r²SCAN relaxation, 2 runs (24 atoms, spin-polarised, 6 steps): 31 s (45 k-points) and 39 s (36 k-points) on 16 vCPUs (AMD EPYC).", "r²SCAN single point with band energies, 2 runs (24 atoms, 96 k-points, spin-polarised): 46 s (bands at 24 k-points) and 54 s (bands at 32 k-points) on 16 vCPUs (AMD EPYC).", "Together these used 2.7 vCPU-hours."]}}